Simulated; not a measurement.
{"formula": "LaNi0.75Fe0.25O3", "space_group": "R-3c", "property": "random alloy", "of": {"alloy": "LaNi1-xFexO3", "x": 0.25}, "method": {"name": "r²SCAN+U (U = 2.4 eV on Ni and 2.5 eV on Fe) on a special quasirandom cell of 80 atoms, at 0 K and without the entropy of mixing", "program": "The DFT code, and icet 4.0 for the arrangement", "known_error": "We have no test on such alloys, and in our tests on eight alloys of two metals, the mixing energy missed the measured or fitted one by 17 meV per atom on average, and by 48 in Cu–Au."}, "notes": ["In our tests two codes' mixing energies differed by up to 1.3 meV per atom, which here would be 0.03 eV in the interaction parameter.", "r²SCAN+U can choose the wrong magnetic order for an end member, or give one to a crystal that really has none.", "The cell holds only 4 Fe atoms, so it is a rough stand-in for a random alloy.", "The distances are means over each shared site's 6 nearest atoms.", "The formation energy is relative to double hcp La, Ni's fitted energy, Fe's fitted energy and O₂'s fitted energy."], "caution": "Some of these results are doubtful; see the notes after them.", "values": {"mixing_energy_meV_per_atom": 1.7, "interaction_parameter_eV_per_shared_site": 0.046, "formation_energy_eV_per_atom": -2.567, "net_spin_moment_μB_per_atom": 0.4, "mean_sizes_of_spin_moments_in_atomic_spheres_μB": {"Ni": 1.3, "Fe": 3.68, "O": 0.05}, "density_g_per_cm3": 7.03, "volume_Å3_per_atom": 11.57, "volume_above_vegards_law_percent": -0.1, "mean_nearest_neighbour_distances_Å": {"Ni–O": 1.96, "Fe–O": 1.95}}, "structure": {"cell": {"a": 5.508, "c": 13.209}, "sites": [["La", "6a", 0, 0, 0.25], [{"Ni": 0.75, "Fe": 0.25}, "6b", 0, 0, 0], ["O", "18e", 0.4437, 0, 0.25]], "relaxed_in": "r²SCAN+U", "starting_structure": "one between the relaxed LaNiO3 and LaFeO3, both begun in the structure of LaNiO3, which is a measured one from the Crystallography Open Database"}, "ground_state": {"method": "r²SCAN+U", "program": "dft", "energy_above_hull_meV_per_atom": 2}, "notes_on_the_results": {"notes": ["One of its two starts of the spins gave no result, and may have been far lower, so its energies are only upper limits.", "The cell has no gap in r²SCAN+U, so HSE06 wasn't run.", "By a learned potential, LaFeO3 would distort in this structure and gain 14 meV per atom. Its energy and volume leave that out, while the alloy's cell was free to distort, so the mixing energy may be too low, and the departure from Vegard's law may be the distortion's.", "The mixing energy takes the end members on the cell's own k-points, and would be 1.7 meV per atom with them on their usual meshes. In our tests on small cells of metals, the k-points left errors of up to 4 meV per atom in the mixing energy.", "The cell's spins were started in the ferromagnetic order that was found for LaNiO3, with its ions' orbitals filled as in the end members. Another cell, which was started in LaFeO3's order, gave no result. No other start was tried, so a lower state may exist, and a real alloy's spins may be disordered. The mixing energy is taken from each end member's own lowest state, which for LaFeO3 is antiferromagnetic.", "The cell comes out as a metal with its U, which suits insulators: a U favours moments, and an order of charges or orbitals that would open a gap can be missed.", "The structure is the supercell's average, in LaNiO3's symmetry, and the atoms lie up to 0.08 Å from its sites. A learned potential took the relaxation's first steps, and DFT finished it.", "Another structure of this formula, one from the Materials Project in space group P-1, lies 1 meV per atom below the crystal, which counts as a tie, and has nearly the same volume."]}, "run_times": {"this_property": ["r²SCAN+U single point, 26 runs: from 4 s (10 atoms, 50 k-points, spin-polarised, light settings) to 36 s (10 atoms, 9×9×9 k-mesh, spin-polarised) on 4 vCPUs, summing to 6.2 min.", "r²SCAN+U single point (40 atoms, 128 k-points, spin-polarised, light settings): 41 s on 16 vCPUs (AMD EPYC).", "r²SCAN+U search for the lowest filling of the orbitals, 3 runs (10 atoms, 3×3×3 k-mesh, spin-polarised, light settings): 4 to 15 s each on 4 vCPUs, summing to 30 s.", "r²SCAN+U relaxation (10 atoms, 7×7×7 k-mesh, spin-polarised, 5 steps): 25 s on 4 vCPUs (Intel Xeon 6975P-C).", "r²SCAN+U relaxation, 3 runs (20 atoms, spin-polarised): from 5 s (392 k-points, 4 steps) to 7 s (200 k-points, 9 steps) on one H100 GPU, summing to 19 s.", "r²SCAN+U relaxation, 3 runs (40 atoms, spin-polarised): from 76 s (100 k-points, 6 steps) to 2.6 min (196 k-points, 5 steps) on 16 vCPUs (AMD EPYC), summing to 5.5 min.", "r²SCAN+U single point (10 atoms, 50 k-points, spin-polarised, light settings): 16 s on 4 vCPUs (Intel Xeon 6975P-C).", "r²SCAN+U single point with band energies, 5 runs (10 atoms, 9×9×9 k-mesh, spin-polarised): from 16 s (bands at 22 k-points) to 70 s (bands at 688 k-points) on 4 vCPUs, summing to 3.0 min.", "The learned potential PET-OMat, first guess at the structure, which DFT may not use (10 atoms): 12 s on 4 vCPUs (AMD EPYC).", "r²SCAN+U single point, 11 runs: from 3 s (10 atoms, 4×4×4 k-mesh, light settings) to 38 s (10 atoms, 7×7×7 k-mesh, spin-polarised) on 4 vCPUs, summing to 3.0 min.", "r²SCAN+U single point (80 atoms, 5×5×5 k-mesh, spin-polarised): 16 min on 32 vCPUs (Intel Xeon).", "r²SCAN+U single point, 2 runs (10 atoms, 10×10×10 k-mesh, spin-polarised): 9 to 17 s each on 16 vCPUs (Intel Xeon).", "r²SCAN+U relaxation, 2 runs (10 atoms, 4×4×4 k-mesh, spin-polarised, 5 steps): 14 to 15 s each on 4 vCPUs (Intel Xeon).", "r²SCAN+U relaxation (80 atoms, 60 k-points, spin-polarised, 5 steps): 25 min on 16 vCPUs (Intel Xeon).", "r²SCAN+U single point with band energies, 2 runs (10 atoms, 7×7×7 k-mesh, spin-polarised): 12 s (bands at 89 k-points) and 14 s (bands at 67 k-points) on 16 vCPUs (Intel Xeon).", "The learned potential PET-OMat, relaxations of the shaken end members, with the choice of their supercell (80 atoms): 93 s on 4 vCPUs (AMD EPYC).", "icet and the learned potential PET-OMat, search for a special quasirandom structure, and its relaxation to start DFT from (80 atoms): 25 s on 4 vCPUs (AMD EPYC).", "r²SCAN+U relaxation, with its SCF unconverged, 2 runs (80 atoms, 60 k-points, spin-polarised): 91 min to 2.1 h each on 32 vCPUs (Intel Xeon).", "r²SCAN+U relaxation, out of memory (80 atoms, 60 k-points, spin-polarised): 20 s on 32 vCPUs (Intel Xeon).", "Together these used 135 vCPU-hours and 19 s of an H100.", "Its runs, timed or not, include those on its pure end members."]}}